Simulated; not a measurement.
{"case": "As in place of Si at the interface of TiSi(111) on Si(001)", "method": "The results below are calculated by density functional theory, and not measured. Each follows the name of its functional. The learned potential PET-MAD relaxed 304 starting structures. From its lowest and displacements of the best, r²SCAN in our DFT code (PAW, 500 eV, Gaussian smearing of 0.1 eV) relaxed 23 to 0.02 eV/Å on a shifted 3×2 k-mesh, and gave the listed sites' values on 6×4. The slab has a dipole correction. Its two ends are held, at the distance that PET-MAD's relaxation or else the clean cell gave, unless r²SCAN's stress across it was over 0.3 GPa and so reset that. HSE06, also in our DFT code, ran on the whole cell at r²SCAN's structures. Its value is its difference from r²SCAN on 3×2, added to r²SCAN's. Taking that on 2×1 instead moves the energies and shifts that are given by up to 0.02 eV. For 5 of HSE06's sites our DFT code warned that a state with a gap or unpaired electrons might lie lower, which wasn't pursued. Band edges are the bulk crystal's in the same functional, placed in the cell by the potential at its atoms. For the lower density, only each region's lowest site, and any undistorted rival of a distorted one, were relaxed again by r²SCAN in a wider cell, with spin where they had it and values on 2×3. The meshes leave a change of under about 0.03 eV between the densities unresolved. A site has spin only where a moment is given. Nothing has spin–orbit coupling.", "check_against_measurements": "This method failed its check against measurements: r²SCAN missed 14 segregation and partition energies at silicides and germanides by 0.46 eV (root mean square), against 0.28 eV for guessing zero, though nearly all of those rest on one study each and about half weren't at equilibrium. Its shifts at the lowest site missed 22 measured changes in the effective barrier, mostly at unknown densities of dopant, by 0.26 eV, against 0.29 eV for guessing no change, and had the right sign for only 11 of the 15 that were 0.1 eV or more. No measurement tested the segregation energy from the semiconductor's interior, which site is lowest, the barriers themselves, or any value in HSE06 or at the lower density.", "numerical_checks": "In 24 cases at contacts, r²SCAN single points in VASP came within 0.08 eV of our DFT code's for one segregation energy each and any shift, and a finer k-mesh moved those by up to 0.04 eV. A longer search found no lower site for that energy but for a form of Se in Si that only a dense sheet can take. A slab thinner by a fifth moved four dopants' energies at one contact by up to 0.07 eV from the semiconductor's interior and 0.13 eV from the metal's.", "limits": "This is one ordered interface at 0 K, with one dopant atom in each cell. It has no steps, dislocations, vacancies, clusters or second phases, which can dominate a real sample, and nothing tests whether so much of the dopant would dissolve.", "interface": "Calculated figures here are r²SCAN's, unless another method is named. TiSi (FeB type, space group Pnma, with a = 6.51, b = 3.63 and c = 4.99 Å before straining) is laid with its (111) face on Si(001), and its [1 0 −1] direction along the semiconductor's [1 0 0]. The semiconductor has r²SCAN's own lattice, and the contact is strained to fit it, by −0.3% along that direction and +1.3% across it, with a shear strain of 2.8%. This orientation was picked because it fits a small cell, and needn't be the one in which a real film grows. The Si ends in a plane of 6 Si, with 1 bond between those atoms. The next plane has 3 Si, and the one over it 4 Ti and 2 Si. The bonds from the semiconductor to the contact, up to 1.2 times the sum of the covalent radii, are 14 Si–Ti of 2.57 to 3.15 Å and 7 Si–Si of 2.34 to 2.54 Å. The slab has 29 Å of the semiconductor under 16 Å of the contact. The contact's far face is held on the strained crystal's sites, and is bare. Hydrogen closes every bond of the semiconductor's far face. The learned potential PET-MAD searched over where each crystal ends and how the two lie, with single atoms of Ti and Si added or removed, and r²SCAN relaxed 10 of its lowest structures. The lowest of those was taken. Short anneals with that potential then found no lower arrangement of the same atoms. The search may have missed a lower structure, and kept only abrupt ones, so any mixing or further reaction of the two crystals is left out. The structure wasn't compared with a measured one.", "definitions": "The segregation energy is that of the cell with As on the lowest site found at the interface, less that with it on the lowest found in one side's interior, both in place of Si. It is negative where the dopant prefers the interface, which reaches from about 3.9 Å under the boundary to 3.5 Å over it. The boundary is the height at which Si, below, meets TiSi. The energies in sites count from that lowest site at the interface. Every cell is neutral and has one dopant, so in an interior too the dopants form a sheet. Its carriers can pass to the other side, 1 to 2 nm away, so that reference isn't a bulk crystal's at a set Fermi level. The shift is the doped cell's barrier for electrons less the clean cell's, from the electrostatic potential at the deep atoms of each side, so that it includes any band bending in the first 1 to 2 nm. The barrier for holes changes by as much the other way. A barrier lies between the Fermi level and a band edge of bulk Si, and is negative where the Fermi level is in that band. As was also tried in place of Ti or as an interstitial, with DFT only where the potential put that near the lowest. Sites that replace different atoms are compared at the chemical potentials that the crystals Si and TiSi set.", "dopant_density_in_1e14_per_cm2": 1.12, "segregation_energy_eV": {"from the interior of Si": {"r2SCAN": -0.9, "HSE06": -0.95}, "from the interior of TiSi": {"r2SCAN": -0.63, "HSE06": -0.63}}, "electron_barrier_shift_eV": {"r2SCAN": -0.01, "HSE06": -0.02}, "lowest_site_at_the_interface": {"relaxed_in": "r2SCAN", "place": "the second atomic layer of TiSi", "sort": "in place of Si", "height_over_the_boundary_A": 1.4, "neighbours": "1 Si at 2.38 Å and 5 Ti at 2.53 to 2.82 Å", "replaces_atom": 165}, "partition_energy_eV": {"inside TiSi less inside Si": {"r2SCAN": -0.27, "HSE06": -0.32}}, "barriers_eV": {"r2SCAN": {"clean": {"for electrons": 0.38, "for holes": 0.4}, "doped": {"for electrons": 0.37, "for holes": 0.41}}, "HSE06": {"clean": {"for electrons": 0.52, "for holes": 0.63}, "doped": {"for electrons": 0.5, "for holes": 0.65}}}, "at_a_lower_density_in_r2SCAN": {"dopant_density_in_1e14_per_cm2": 0.56, "segregation_energy_eV": {"from the interior of Si": -0.86, "from the interior of TiSi": -0.63}, "electron_barrier_shift_eV": 0.0, "neighbours_at_the_interface": "1 Si at 2.39 Å and 5 Ti at 2.52 to 2.82 Å"}, "sites": [{"relaxed_in": "r2SCAN", "place": "the interior of Si", "sort": "in place of Si", "height_over_the_boundary_A": -14.1, "neighbours": "4 Si at 2.43 to 2.44 Å", "replaces_atom": 64, "counts_as_the_interface": false, "energy_eV": {"r2SCAN": 0.9, "HSE06": 0.95}, "raises_the_upper_ends_levels_against_the_lowers_by_eV": {"r2SCAN": 0.46}}, {"relaxed_in": "r2SCAN", "place": "the seventh atomic layer of Si", "sort": "in place of Si", "height_over_the_boundary_A": -8.6, "neighbours": "4 Si at 2.42 to 2.44 Å", "replaces_atom": 68, "counts_as_the_interface": false, "energy_eV": {"r2SCAN": 0.81}, "raises_the_upper_ends_levels_against_the_lowers_by_eV": {"r2SCAN": 0.42}}, {"relaxed_in": "r2SCAN", "place": "the third atomic layer of Si", "sort": "in place of Si", "height_over_the_boundary_A": -3.4, "neighbours": "4 Si at 2.36 to 2.43 Å", "replaces_atom": 142, "counts_as_the_interface": true, "energy_eV": {"r2SCAN": 0.37, "HSE06": 0.35}, "electron_barrier_shift_eV": {"r2SCAN": -0.3, "HSE06": -0.37}}, {"relaxed_in": "r2SCAN", "place": "the second atomic layer of Si", "sort": "in place of Si", "height_over_the_boundary_A": -2.1, "neighbours": "4 Si at 2.36 to 2.45 Å", "replaces_atom": 119, "counts_as_the_interface": true, "energy_eV": {"r2SCAN": 0.19}, "electron_barrier_shift_eV": {"r2SCAN": -0.19}}, {"relaxed_in": "r2SCAN", "place": "the first atomic layer of Si", "sort": "in place of Si", "height_over_the_boundary_A": -0.6, "neighbours": "3 Si at 2.39 to 2.73 Å and 2 Ti at 2.55 to 2.96 Å", "replaces_atom": 132, "counts_as_the_interface": true, "energy_eV": {"r2SCAN": 0.25}, "electron_barrier_shift_eV": {"r2SCAN": -0.09}}, {"relaxed_in": "r2SCAN", "place": "the first atomic layer of TiSi", "sort": "in place of Si", "height_over_the_boundary_A": 0.3, "neighbours": "2 Si at 2.42 to 2.44 Å and 3 Ti at 2.49 to 2.66 Å", "replaces_atom": 145, "counts_as_the_interface": true, "energy_eV": {"r2SCAN": 0.22}, "electron_barrier_shift_eV": {"r2SCAN": -0.04}}, {"relaxed_in": "r2SCAN", "place": "the second atomic layer of TiSi", "sort": "in place of Si", "height_over_the_boundary_A": 1.1, "neighbours": "2 Si at 2.47 to 2.59 Å and 5 Ti at 2.64 to 2.77 Å", "replaces_atom": 151, "counts_as_the_interface": true, "energy_eV": {"r2SCAN": 0.09, "HSE06": 0.04}, "electron_barrier_shift_eV": {"r2SCAN": -0.03, "HSE06": -0.05}}, {"relaxed_in": "r2SCAN", "place": "the second atomic layer of TiSi", "sort": "in place of Si", "height_over_the_boundary_A": 1.4, "neighbours": "1 Si at 2.38 Å and 5 Ti at 2.53 to 2.82 Å", "replaces_atom": 165, "counts_as_the_interface": true, "energy_eV": {"r2SCAN": 0.0, "HSE06": 0.0}, "electron_barrier_shift_eV": {"r2SCAN": -0.01, "HSE06": -0.02}}, {"relaxed_in": "r2SCAN", "place": "the interior of TiSi", "sort": "in place of Si", "height_over_the_boundary_A": 7.5, "neighbours": "2 Si at 2.47 to 2.52 Å and 7 Ti at 2.52 to 2.77 Å", "replaces_atom": 218, "counts_as_the_interface": false, "energy_eV": {"r2SCAN": 0.65}}, {"relaxed_in": "r2SCAN", "place": "the interior of TiSi", "sort": "in place of Si", "height_over_the_boundary_A": 8.3, "neighbours": "2 Si at 2.51 Å and 7 Ti at 2.55 to 2.84 Å", "replaces_atom": 181, "counts_as_the_interface": false, "energy_eV": {"r2SCAN": 0.63, "HSE06": 0.63}}], "change_in_an_electrons_potential_energy": {"about": "In r²SCAN, with the dopant on that lowest site: the median over the other atoms in slices of 4 Å, against the deep atoms of Si.", "height_over_the_boundary_A": [-29, -26, -22, -18, -14, -10, -6, -2, 2, 6, 10, 14, 16], "eV": [0.0, 0.0, 0.0, 0.0, 0.0, 0.0, 0.0, 0.0, -0.02, 0.0, 0.01, 0.01, 0.01]}, "structures": {"about": "Cartesian positions in Å, both relaxed in r²SCAN. The doped one has the lowest site at the interface, and began from PET-MAD's relaxed structure. Atoms count from 1.", "cell": [[-7.6993, 0.0, 0.0], [-3.8496, -11.5489, 0.0], [0.0, 0.0, 59.9851]], "boundary_z": 36.85, "held_atoms": [1, 2, 9, 10, 17, 18, 25, 26, 33, 34, 41, 42, 49, 50, 51, 52, 53, 54, 55, 56, 57, 58, 59, 60, 201, 202, 203, 204, 205, 206, 208, 209, 235, 236, 237, 238, 239, 240, 242, 243], "clean": ["Si -3.858 -9.931 7.873", "Si -5.783 -1.884 9.159", "Si -9.633 -11.512 10.518", "Si -3.859 -3.852 11.878", "Si -3.859 -1.927 13.238", "Si -1.934 -5.774 14.599", "Si -1.934 -3.849 15.960", "Si -7.708 -7.699 17.322", "Si -3.858 -6.081 7.873", "Si -9.633 -9.583 9.159", "Si -9.633 -7.663 10.518", "Si -3.859 -0.001 11.878", "Si -7.708 -9.625 13.238", "Si -1.934 -1.924 14.599", "Si -5.784 -11.548 15.958", "Si -7.708 -3.849 17.321", "Si -7.708 -9.932 7.874", "Si -1.934 -1.884 9.160", "Si -5.783 -11.512 10.518", "Si -7.708 -3.851 11.878", "Si -7.708 -1.927 13.238", "Si -5.784 -5.774 14.599", "Si -5.784 -3.849 15.959", "Si -3.859 -7.699 17.322", "Si -7.708 -6.081 7.873", "Si -5.783 -9.584 9.159", "Si -5.783 -7.663 10.518", "Si -0.009 -0.001 11.878", "Si -3.859 -9.625 13.238", "Si -5.783 -1.924 14.598", "Si -9.633 -11.548 15.958", "Si -3.859 -3.849 17.321", "Si -7.708 -2.232 7.874", "Si -5.783 -5.734 9.159", "Si -5.783 -3.814 10.518", "Si -3.859 -7.701 11.877", "Si -3.859 -5.776 13.238", "Si -9.633 -9.622 14.599", "Si -9.633 -7.698 15.961", "Si -7.709 -11.548 17.319", "Si -3.858 -2.232 7.874", "Si -1.933 -5.734 9.159", "Si -1.934 -3.813 10.518", "Si -7.708 -7.701 11.877", "Si -7.708 -5.776 13.238", "Si -5.784 -9.622 14.599", "Si -5.784 -7.698 15.960", "Si -3.859 -11.548 17.318", "H -3.858 -11.405 7.670", "H -3.859 -9.365 6.500", "H -3.858 -5.515 6.500", "H -3.858 -7.554 7.671", "H -7.708 -9.365 6.501", "H -7.708 -11.405 7.671", "H -7.708 -7.554 7.670", "H -7.708 -5.514 6.500", "H -7.708 -3.705 7.672", "H -7.708 -1.666 6.501", "H -3.858 -1.666 6.501", "H -3.858 -3.705 7.672", "Si -7.708 -5.774 18.683", "Si -5.784 -9.627 20.043", "Si -5.783 -7.702 21.402", "Si -0.009 -0.003 22.768", "Si -3.858 -9.627 24.128", "Si -5.785 -1.927 25.503", "Si -5.781 -0.001 26.867", "Si -3.852 -3.879 28.206", "Si -7.708 -1.923 18.679", "Si -5.783 -5.774 20.045", "Si -5.784 -3.845 21.402", "Si -3.859 -7.702 22.764", "Si -3.860 -5.769 24.112", "Si -9.632 -9.630 25.491", "Si -9.638 -7.693 26.830", "Si -7.702 -11.546 28.231", "Si -3.859 -5.773 18.683", "Si -9.634 -9.626 20.043", "Si -9.633 -7.701 21.402", "Si -3.860 -0.003 22.767", "Si -7.709 -9.627 24.127", "Si -1.935 -1.923 25.498", "Si -5.781 -11.544 26.862", "Si -7.721 -3.861 28.213", "Si -3.859 -1.923 18.679", "Si -1.934 -5.773 20.044", "Si -1.934 -3.844 21.401", "Si -7.708 -7.703 22.762", "Si -7.708 -5.773 24.112", "Si -5.784 -9.626 25.488", "Si -5.784 -7.685 26.825", "Si -3.857 -11.543 28.232", "Si -7.709 -9.625 18.682", "Si -1.934 -1.922 20.039", "Si -1.934 -0.002 21.406", "Si -7.709 -3.843 22.763", "Si -7.708 -1.925 24.136", "Si -5.784 -5.766 25.470", "Si -5.787 -3.861 26.856", "Si -3.865 -7.692 28.187", "Si -3.859 -9.625 18.681", "Si -5.784 -1.923 20.040", "Si -5.785 -0.001 21.405", "Si -3.859 -3.842 22.761", "Si -3.861 -1.923 24.135", "Si -1.934 -5.775 25.467", "Si -1.935 -3.863 26.839", "Si -7.708 -7.675 28.177", "Si -3.834 -1.960 29.558", "Si -1.946 -5.809 30.969", "Si -1.917 -3.900 32.336", "Si -7.688 -7.703 33.789", "Si -7.536 -5.810 35.227", "Si -4.627 -9.305 37.504", "Si -7.704 -9.576 29.544", "Si -1.930 -1.958 30.955", "Si -5.820 -11.521 32.233", "Si -7.665 -3.937 33.686", "Si -7.725 -1.875 34.763", "Si -5.546 -5.709 36.749", "Si -7.713 -1.939 29.573", "Si -5.799 -5.791 30.933", "Si -5.770 -3.879 32.291", "Si -3.909 -7.658 33.743", "Si -3.757 -5.735 35.166", "Si -9.731 -9.607 36.410", "Si -3.865 -9.591 29.568", "Si -5.763 -1.968 30.894", "Si -9.607 -11.525 32.125", "Si -3.862 -3.886 33.678", "Si -3.902 -1.893 34.922", "Si -1.785 -5.181 36.422", "Si -3.862 -5.800 29.585", "Si -9.621 -9.547 30.902", "Si -9.637 -7.700 32.403", "Si -7.779 -11.535 33.571", "Si -7.758 -9.695 35.081", "Si -1.911 -1.661 36.153", "Si -7.728 -5.784 29.582", "Si -5.798 -9.578 30.922", "Si -5.808 -7.680 32.344", "Si -11.512 -11.526 33.430", "Si -3.900 -9.708 34.920", "Si -5.879 -1.820 36.225", "Si -10.914 -11.506 37.156", "Ti -4.500 -7.218 38.788", "Ti -10.299 -9.972 39.094", "Ti -1.637 -0.213 38.438", "Ti -7.243 -9.142 38.001", "Si -5.168 -9.632 39.776", "Si -9.566 -7.716 37.968", "Si -8.085 -11.374 38.860", "Ti -6.217 -5.627 41.394", "Ti -4.461 -8.285 41.789", "Ti -7.342 -10.124 41.067", "Ti -9.154 -7.418 40.612", "Si -3.677 -6.067 40.881", "Si -6.653 -7.752 40.055", "Si -9.891 -9.631 41.631", "Ti -6.252 -1.584 38.875", "Ti -4.589 -4.208 39.148", "Ti -7.573 -6.041 38.372", "Ti -1.547 -3.304 38.162", "Si -7.106 -3.908 39.760", "Si -3.768 -2.017 38.203", "Si -6.699 -3.687 37.422", "Si -2.442 -5.573 38.844", "Ti -4.274 -11.388 41.417", "Ti -6.360 -2.520 41.804", "Ti -1.608 -4.359 41.050", "Ti -3.332 -1.653 40.736", "Si -5.553 -0.270 40.892", "Si -0.796 -1.966 40.119", "Si -4.127 -3.877 41.646", "Si -5.817 -10.706 36.060", "Si -7.009 -7.982 42.409", "Ti -8.041 -3.951 44.092", "Ti -6.277 -6.632 44.466", "Ti -9.178 -8.443 43.778", "Ti -3.259 -5.760 43.397", "Si -8.807 -6.306 45.092", "Si -5.502 -4.405 43.543", "Si -8.435 -6.089 42.733", "Si -4.030 -7.981 44.320", "Ti -2.165 -2.271 46.767", "Ti -8.088 -4.965 47.145", "Ti -3.293 -6.780 46.456", "Ti -5.072 -4.099 46.066", "Si -2.927 -4.641 47.770", "Si -7.316 -2.735 46.230", "Si -2.535 -4.412 45.436", "Si -5.842 -6.319 47.005", "Ti -3.985 -0.604 49.421", "Ti -2.210 -3.310 49.804", "Ti -5.107 -5.107 49.157", "Ti -6.876 -2.434 48.763", "Si -4.719 -2.963 50.497", "Si -1.430 -1.076 48.913", "Si -4.356 -2.752 48.125", "Si -7.660 -4.658 49.681", "Ti -9.635 -10.484 52.133", "Ti -4.007 -1.614 52.528", "Ti -6.910 -3.435 51.829", "Ti -0.989 -0.756 51.433", "Si -6.541 -1.296 53.156", "Si -7.087 -10.945 51.591", "Si -6.147 -1.068 50.814", "Si -1.759 -2.974 52.371", "Si -4.125 -10.956 53.485", "Si -1.207 -2.220 42.437", "Ti -6.129 -9.712 44.083", "Ti -0.489 -0.851 44.480", "Ti -3.399 -2.672 43.774", "Ti -9.024 -11.529 43.401", "Si -3.029 -0.530 45.101", "Si -3.569 -10.170 43.543", "Si -2.627 -0.305 42.766", "Si -5.946 -2.209 44.328", "Ti -7.948 -8.043 46.763", "Ti -6.158 -10.738 47.150", "Ti -5.216 -1.004 46.460", "Ti -10.848 -9.870 46.065", "Si -8.703 -10.412 47.772", "Si -5.394 -8.511 46.228", "Si -8.310 -10.184 45.439", "Si -7.762 -0.543 47.011", "Ti -9.760 -6.379 49.422", "Ti -7.983 -9.082 49.804", "Ti -10.882 -10.882 49.160", "Ti -4.953 -8.207 48.763", "Si -10.494 -8.737 50.497", "Si -7.205 -6.851 48.911", "Si -10.134 -8.525 48.124", "Si -5.734 -10.431 49.683", "Ti -3.860 -4.710 52.133", "Ti -9.781 -7.388 52.528", "Ti -4.986 -9.209 51.829", "Ti -6.764 -6.531 51.433", "Si -4.616 -7.071 53.156", "Si -9.012 -5.170 51.591", "Si -4.222 -6.841 50.812", "Si -7.533 -8.748 52.371", "Si -6.050 -5.181 53.485"], "doped": ["Si -3.858 -9.931 7.817", "Si -5.783 -1.884 9.103", "Si -9.632 -11.512 10.463", "Si -3.857 -3.851 11.823", "Si -3.857 -1.925 13.184", "Si -1.932 -5.772 14.546", "Si -1.931 -3.847 15.907", "Si -7.705 -7.696 17.271", "Si -3.858 -6.081 7.817", "Si -9.633 -9.583 9.102", "Si -9.632 -7.662 10.462", "Si -3.857 0.000 11.823", "Si -7.706 -9.624 13.184", "Si -1.932 -1.922 14.546", "Si -5.781 -11.546 15.906", "Si -7.705 -3.847 17.270", "Si -7.708 -9.932 7.817", "Si -1.934 -1.884 9.103", "Si -5.782 -11.512 10.463", "Si -7.707 -3.850 11.823", "Si -7.706 -1.925 13.184", "Si -5.781 -5.772 14.546", "Si -5.781 -3.847 15.907", "Si -3.856 -7.696 17.271", "Si -7.708 -6.081 7.816", "Si -5.783 -9.583 9.102", "Si -5.782 -7.663 10.462", "Si -0.008 0.000 11.823", "Si -3.857 -9.624 13.184", "Si -5.781 -1.922 14.546", "Si -9.630 -11.546 15.906", "Si -3.856 -3.847 17.270", "Si -7.708 -2.232 7.818", "Si -5.783 -5.734 9.102", "Si -5.782 -3.814 10.462", "Si -3.857 -7.699 11.823", "Si -3.857 -5.775 13.184", "Si -9.631 -9.620 14.546", "Si -9.630 -7.696 15.909", "Si -7.705 -11.545 17.268", "Si -3.858 -2.232 7.817", "Si -1.933 -5.733 9.102", "Si -1.933 -3.813 10.463", "Si -7.707 -7.699 11.823", "Si -7.706 -5.775 13.184", "Si -5.781 -9.620 14.546", "Si -5.781 -7.696 15.909", "Si -3.855 -11.545 17.267", "H -3.858 -11.404 7.614", "H -3.859 -9.365 6.444", "H -3.858 -5.515 6.444", "H -3.858 -7.554 7.614", "H -7.708 -9.365 6.444", "H -7.708 -11.405 7.614", "H -7.708 -7.554 7.613", "H -7.708 -5.514 6.443", "H -7.708 -3.705 7.616", "H -7.708 -1.666 6.445", "H -3.858 -1.666 6.444", "H -3.858 -3.705 7.615", "Si -7.704 -5.771 18.633", "Si -5.779 -9.624 19.993", "Si -5.778 -7.699 21.353", "Si -0.004 0.000 22.720", "Si -3.852 -9.624 24.081", "Si -5.779 -1.922 25.458", "Si -5.775 0.004 26.823", "Si -3.845 -3.875 28.163", "Si -7.705 -1.920 18.628", "Si -5.779 -5.771 19.996", "Si -5.779 -3.842 21.353", "Si -3.854 -7.698 22.716", "Si -3.853 -5.765 24.065", "Si -9.626 -9.627 25.445", "Si -9.630 -7.689 26.784", "Si -7.695 -11.541 28.188", "Si -3.855 -5.771 18.633", "Si -9.630 -9.622 19.993", "Si -9.628 -7.697 21.354", "Si -3.855 0.000 22.719", "Si -7.703 -9.624 24.079", "Si -1.930 -1.918 25.453", "Si -5.774 -11.539 26.818", "Si -7.715 -3.856 28.170", "Si -3.855 -1.921 18.629", "Si -1.930 -5.770 19.995", "Si -1.929 -3.841 21.353", "Si -7.703 -7.700 22.715", "Si -7.702 -5.770 24.066", "Si -5.778 -9.622 25.441", "Si -5.776 -7.681 26.778", "Si -3.851 -11.538 28.190", "Si -7.705 -9.622 18.631", "Si -1.930 -1.919 19.990", "Si -1.929 0.001 21.357", "Si -7.704 -3.840 22.715", "Si -7.703 -1.921 24.089", "Si -5.777 -5.761 25.424", "Si -5.781 -3.856 26.812", "Si -3.857 -7.690 28.141", "Si -3.855 -9.623 18.631", "Si -5.780 -1.920 19.990", "Si -5.780 0.002 21.356", "Si -3.853 -3.838 22.714", "Si -3.855 -1.920 24.089", "Si -1.928 -5.771 25.421", "Si -1.928 -3.859 26.795", "Si -7.700 -7.668 28.130", "Si -3.827 -1.955 29.515", "Si -1.942 -5.807 30.925", "Si -1.918 -3.899 32.292", "Si -7.683 -7.698 33.755", "Si -7.537 -5.801 35.193", "Si -4.637 -9.305 37.491", "Si -7.695 -9.568 29.498", "Si -1.924 -1.952 30.916", "Si -5.811 -11.512 32.193", "Si -7.660 -3.945 33.630", "Si -7.708 -1.870 34.670", "Si -5.550 -5.710 36.730", "Si -7.707 -1.934 29.532", "Si -5.790 -5.790 30.889", "Si -5.758 -3.878 32.247", "Si -3.905 -7.650 33.710", "Si -3.760 -5.727 35.138", "Si -9.728 -9.595 36.385", "Si -3.857 -9.586 29.527", "Si -5.756 -1.963 30.853", "Si -9.587 -11.515 32.078", "Si -3.858 -3.876 33.646", "Si -3.881 -1.886 34.900", "Si -1.785 -5.180 36.397", "Si -3.856 -5.799 29.538", "Si -9.609 -9.538 30.857", "Si -9.632 -7.693 32.366", "Si -7.768 -11.533 33.539", "Si -7.751 -9.691 35.050", "Si -1.847 -1.652 36.077", "Si -7.722 -5.779 29.539", "Si -5.792 -9.570 30.881", "Si -5.803 -7.675 32.307", "Si -11.492 -11.502 33.375", "Si -3.889 -9.700 34.886", "Si -5.904 -1.820 36.147", "Si -10.898 -11.505 37.122", "Ti -4.502 -7.219 38.779", "Ti -10.304 -9.971 39.075", "Ti -1.626 -0.230 38.409", "Ti -7.252 -9.138 37.983", "Si -5.175 -9.641 39.760", "Si -9.569 -7.706 37.951", "Si -8.090 -11.324 38.885", "Ti -6.220 -5.624 41.381", "Ti -4.467 -8.287 41.777", "Ti -7.341 -10.127 41.076", "Ti -9.156 -7.412 40.601", "Si -3.678 -6.070 40.877", "Si -6.655 -7.758 40.048", "Si -9.896 -9.624 41.622", "Ti -6.277 -1.574 38.861", "Ti -4.613 -4.234 39.158", "Ti -7.575 -6.038 38.369", "Ti -1.536 -3.290 38.126", "Si -7.113 -3.903 39.746", "As -3.788 -2.026 38.247", "Si -6.703 -3.681 37.394", "Si -2.444 -5.562 38.833", "Ti -4.282 -11.389 41.409", "Ti -6.366 -2.523 41.793", "Ti -1.602 -4.358 41.053", "Ti -3.336 -1.646 40.762", "Si -5.566 -0.265 40.890", "Si -0.801 -1.972 40.120", "Si -4.128 -3.877 41.643", "Si -5.803 -10.702 36.026", "Si -7.009 -7.978 42.404", "Ti -8.046 -3.951 44.087", "Ti -6.280 -6.629 44.464", "Ti -9.181 -8.442 43.774", "Ti -3.263 -5.759 43.392", "Si -8.810 -6.305 45.090", "Si -5.507 -4.405 43.538", "Si -8.437 -6.090 42.731", "Si -4.034 -7.979 44.314", "Ti -2.166 -2.271 46.767", "Ti -8.092 -4.964 47.144", "Ti -3.296 -6.779 46.454", "Ti -5.075 -4.098 46.061", "Si -2.931 -4.641 47.769", "Si -7.317 -2.734 46.228", "Si -2.538 -4.412 45.434", "Si -5.844 -6.317 47.004", "Ti -3.986 -0.604 49.420", "Ti -2.213 -3.310 49.803", "Ti -5.109 -5.107 49.156", "Ti -6.877 -2.434 48.762", "Si -4.720 -2.963 50.496", "Si -1.431 -1.076 48.913", "Si -4.357 -2.752 48.124", "Si -7.661 -4.657 49.681", "Ti -9.635 -10.484 52.133", "Ti -4.007 -1.614 52.528", "Ti -6.910 -3.435 51.829", "Ti -0.989 -0.756 51.433", "Si -6.541 -1.296 53.156", "Si -7.087 -10.945 51.591", "Si -6.147 -1.068 50.813", "Si -1.759 -2.974 52.371", "Si -4.125 -10.956 53.485", "Si -1.210 -2.218 42.440", "Ti -6.133 -9.707 44.081", "Ti -0.487 -0.849 44.479", "Ti -3.404 -2.669 43.773", "Ti -9.027 -11.526 43.399", "Si -3.030 -0.529 45.107", "Si -3.572 -10.167 43.536", "Si -2.624 -0.298 42.779", "Si -5.950 -2.208 44.323", "Ti -7.949 -8.042 46.760", "Ti -6.158 -10.735 47.150", "Ti -5.219 -1.003 46.458", "Ti -10.852 -9.868 46.061", "Si -8.705 -10.411 47.771", "Si -5.396 -8.508 46.226", "Si -8.313 -10.182 45.438", "Si -7.764 -0.542 47.010", "Ti -9.761 -6.379 49.420", "Ti -7.984 -9.083 49.803", "Ti -10.883 -10.882 49.159", "Ti -4.955 -8.206 48.761", "Si -10.495 -8.737 50.496", "Si -7.206 -6.851 48.910", "Si -10.136 -8.525 48.123", "Si -5.734 -10.431 49.683", "Ti -3.860 -4.710 52.133", "Ti -9.781 -7.388 52.528", "Ti -4.986 -9.209 51.829", "Ti -6.764 -6.531 51.433", "Si -4.616 -7.071 53.156", "Si -9.012 -5.170 51.591", "Si -4.223 -6.842 50.812", "Si -7.533 -8.748 52.371", "Si -6.050 -5.181 53.485"]}, "run_times": ["r²SCAN relaxation in our DFT code, 24 runs (243 to 244 atoms): 328 to 726 s each on 16 vCPUs (AMD EPYC).", "search of the dopant's sites with the learned potential PET-MAD (243 atoms): 1,356 s on 16 vCPUs (AMD EPYC).", "r²SCAN single point in our DFT code, 17 runs (2 to 243 atoms): 3 to 625 s each on 16 vCPUs (AMD EPYC).", "r²SCAN single point in our DFT code, 15 runs (243 to 486 atoms): 267 to 974 s each on 32 vCPUs (AMD EPYC).", "HSE06 single point in our DFT code, 6 runs (243 atoms): 233 to 686 s each on 60 vCPUs (AMD EPYC).", "HSE06 single point in our DFT code, 6 runs (243 atoms): 135 to 343 s each on 32 vCPUs (AMD EPYC).", "r²SCAN relaxation in our DFT code, 4 runs (486 atoms): 587 to 1,035 s each on 32 vCPUs (AMD EPYC).", "r²SCAN band edges of a bulk crystal in our DFT code, 2 runs (2 atoms): 5 s each on 16 vCPUs (AMD EPYC).", "HSE06 band edges of a bulk crystal in our DFT code (2 atoms): 7 s on 16 vCPUs (AMD EPYC)."]}